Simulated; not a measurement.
{"formula": "K4ZrS4", "space_group": "P-1", "property": "refractive index and optical absorption", "method": {"name": "r²SCAN+rVV10 by independent particles, moved to HSE06's gap, without excitons, local fields, phonons or spin–orbit coupling", "program": "dft", "known_error": "In our tests on 54 crystals with direct gaps over 1.2 eV, it missed the refractive index measured below the gap by 3% on average, while Abbe numbers were about a quarter too high, and absorption near the edge was often only half the measured."}, "notes": ["The remaining notes are on the crystal's structure and ground state.", "The gap in r²SCAN+rVV10 is typically 20 to 30% too narrow, by our tests."], "structure": {"cell": {"a": 7.565, "b": 7.922, "c": 10.629, "alpha": 74.18, "beta": 82.53, "gamma": 68.98}, "sites": [["K", "2i", 0.2114, 0.5072, 0.0612], ["K", "2i", 0.2154, 0.2214, 0.4429], ["K", "2i", 0.2812, 0.0389, 0.8604], ["K", "2i", 0.2725, 0.5481, 0.6534], ["Zr", "2i", 0.2377, 0.8471, 0.2548], ["S", "2i", 0.0423, 0.17, 0.1707], ["S", "2i", 0.0422, 0.6527, 0.3189], ["S", "2i", 0.4225, 0.8156, 0.4314], ["S", "2i", 0.4714, 0.7214, 0.0977]], "relaxed_in": "r²SCAN+rVV10", "starting_structure": "a guess, made by putting other elements into another crystal's structure, and relaxing or resizing it with learned potentials"}, "values": {"refractive_index_at_long_wavelengths": 1.89, "electronic_permittivity": 3.57, "refractive_index_at_589_nm": 1.96, "refractive_index_at_589_nm_by_polarisation": {"at 40° from c": 1.94, "at 21° from b": 1.96, "at 23° from a": 1.98}, "birefringence_at_long_wavelengths": 0.036, "birefringence_at_589_nm": 0.043, "abbe_number": 16, "onset_of_direct_absorption_at_1_per_μm_eV": 4.25, "onset_above_band_gap_eV": 0.12, "onset_of_direct_absorption_at_10_per_μm_eV": 4.36, "direct_absorption_at_589_nm_per_μm": 0, "efficiency_of_an_ideal_solar_cell_0.5_μm_thick_by_direct_absorption_percent": 0.0}, "ground_state": {"method": "r²SCAN+rVV10", "program": "dft", "energy_above_hull_meV_per_atom": 0, "magnetic_order": "none"}, "notes_on_the_results": {"notes": ["Every transition is moved up by 0.62 eV, which makes the least direct gap 4.19 eV, as in HSE06. The band gap in HSE06 is 4.13 eV, and without phonons nothing is absorbed between the two.", "The transition across r²SCAN+rVV10's least direct gap, at Γ, is weak: its Kane energy 2|p|²/m is 0.02 eV, as a mean over polarisations. That is summed over the 2 transitions within about 0.03 eV of the lowest. The first transition at that point whose mean Kane energy is 1 eV or more lies 0.55 eV higher.", "Some polarisation reaches 1 per μm at 4.22 eV, and at 4.32 eV all of them do, a spread of 0.09 eV. The first polarisation lies at 17° from b and the last at 45° from c, 88° apart.", "Up to 11 eV, the mean ε₂, smoothed by 0.1 eV, has a peak of 5.0 at 5.5 eV.", "The onsets share the error of HSE06's gap. In our tests on crystals other than halides to which it gave 4 to 6 eV, HSE06 missed 14 measured band gaps by 0.4 eV on average, nearly always too narrow, and 28 edges of absorption by as much, either way."]}, "run_times": {"this_property": ["HSE06 single point with band energies (18 atoms, 12 k-points, bands at 7 k-points): 24 s on 16 vCPUs (Intel Xeon).", "r²SCAN+rVV10 single point with independent-particle optics (18 atoms, 32 k-points, 181 bands, k·p interpolation between the k-points): 50 s on 16 vCPUs (Intel Xeon).", "r²SCAN+rVV10 single point with independent-particle optics (18 atoms, 32 k-points, 1 k-point for the optics, 58 empty bands): 37 s on 16 vCPUs (Intel Xeon).", "Together these used 30 vCPU-minutes."]}}